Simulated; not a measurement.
{"property": "adsorption energy", "adsorbate": "MoOCl4", "adsorbate_name": "tetrachlorooxomolybdenum", "adsorbate_formula": "Cl4MoO", "surface": "bare α-Al₂O₃(0001)", "series": ["Adsorption of compounds of Mo on bare α-Al₂O₃(0001), changing the ligands", "Adsorption of MoOCl4 on bare oxides, changing the oxide", "Adsorption of MoOCl4 on α-Al₂O₃(0001), changing how the surface is ended"], "definition": "The energy of the slab with one adsorbate, less those of the relaxed clean slab and the free adsorbate, so that a negative one means binding. It has no zero-point, thermal or spin–orbit term.", "method": "Plane-wave PAW DFT, with a dipole correction and Gaussian smearing of 0.01 eV, extrapolated to none. r²SCAN+rVV10 relaxed the slabs at a cutoff of 570 eV with the Γ point. rev-vdW-DF2, RPBE-D3, HSE06-D3 and ωB97M-V are self-consistent single points on those structures, at 510 eV (570 for ωB97M-V). D3 is the dftd3 library's, with zero damping for RPBE and Becke–Johnson damping for HSE06. The free adsorbate is in a box, at Γ. The DFT code's cutoffs are the middle of a smooth edge, and its single points have its search for lower electronic states. The slab's runs have no spin, and that with the adsorbate was tested for a magnetic state.", "slab": "The slab was cut from the bulk crystal, with 4 Al–O₃–Al layers, of which the lowest is held. Its back is bare and relaxed. Its cell has 56 Al and 84 O, and one adsorbate on one side, which is 0.73 per nm².", "search": "The learned potential PET-MAD with D3 and another learned potential proposed poses from 208 starts and 48 further moves. DFT took a few steps in 10 trials, and went on to relax 4. The search was for the whole molecule, and didn't look for its reactions, whose products may lie much lower. Starts were put in contact, so a barrier may lie between the gas and a structure here.", "known_errors": "Against 25 measured energies of small molecules on bare MgO, TiO₂ and ZnO, r²SCAN+rVV10 passed our check. It missed them by 0.12 eV on average (20% of their mean), always binding too strongly, and changes between like cases by 0.08 eV (23%). The other methods' errors in the energies were 9% in rev-vdW-DF2, 17% in RPBE-D3, 24% in HSE06-D3 and 19% in ωB97M-V. None of those adsorbates had Cl or Mo, so this case counts as unchecked. In 76 adsorptions of molecules on silicon and, less often, its oxide and nitride, mostly weak ones, the mean differences from our values corrected to CCSD(T) were 8% (0.05 eV) for r²SCAN+rVV10, 10% for rev-vdW-DF2, 12% for ωB97M-V, 15% for RPBE-D3 and 17% for HSE06-D3. In 70 random cases, two searches that were at least as thorough as this one differed by over 0.05 eV in five (by up to 1.2 eV, or about 50%), and in a sixth only one of them found a minimum with the molecule whole. So a lower structure is missed in a few per cent or more. In 25 cases, 1.3 to 2 times the area moved the energy by 0.02 eV on average (1%), and 0.19 at most. In 27 cases on nine crystalline faces, a slab half as thick again moved it by 0.01 eV on average (1%) and 0.08 at most, but on rutile TiO₂(110) the thickness moved it by up to 0.3 eV (12%).", "doubts": ["Some of these results are doubtful; see the notes after them."], "adsorption_energy_eV": {"r²SCAN+rVV10": -2.82, "rev-vdW-DF2": -2.64, "RPBE-D3": -2.88, "HSE06-D3": -2.86, "ωB97M-V": -2.7}, "agreement": "The 5 functionals agree on the sign. They span 0.24 eV, or 9% of r²SCAN+rVV10's value.", "in_r²SCAN+rVV10": {"geometry": {"about": "A bond here is a distance within 0.4 Å of the sum of two covalent radii, or 0.3 Å with H.", "binding": "Its Mo is bonded to 1 O of the surface; 2 of its Cl are each bonded to 1 Al of the surface; its O is bonded to 1 Al of the surface. Within the slab 2 Al–O bonds opened.", "bonds_to_the_surface": {"adsorbate Mo (which had bonds to 4 Cl and 1 O) to surface O (which had bonds to 3 Al)": {"ang": [1.79], "bond_index_ICOBI": [1.27]}, "adsorbate Cl (which had bonds to 1 Mo) to surface Al (which had bonds to 3 O)": {"ang": [2.19, 2.37], "bond_index_ICOBI": [0.71, 0.52]}, "adsorbate O (which had bonds to 1 Mo) to surface Al (which had bonds to 3 O)": {"ang": [1.93], "bond_index_ICOBI": [0.4]}}, "height_of_its_lowest_O_over_the_outermost_Al_and_O_ang": 2.09, "its_most_changed_bonds_free_and_adsorbed_ang": {"Mo–Cl": [[2.289, 2.848], [2.289, 2.624], [2.289, 2.264], [2.289, 2.283]], "Mo–O": [[1.651, 1.724]]}, "largest_move_in_the_slab_but_for_H_ang": {"O": 1.04}, "shortest_distance_to_its_periodic_images_ang": 7.94}, "parts_of_the_energy_eV": {"straining_the_slab": 4.97, "straining_the_adsorbate": 3.29, "joining_the_two_in_those_shapes": -11.08}, "rVV10's_term_within_the_whole_eV": -0.47, "bader_charges_e": {"net_on_the_adsorbate's_atoms": -0.72, "at_its_closest_bonds_before_and_after": {"adsorbate Mo (which had bonds to 4 Cl and 1 O)": [2.39, 2.53], "surface O (which had bonds to 3 Al)": [-1.71, -1.1], "adsorbate O (which had bonds to 1 Mo)": [-0.65, -0.95], "adsorbate Cl (which had bonds to 1 Mo)": [-0.44, -0.78]}}, "dipole_of_the_free_adsorbate_debye": 0.21, "shift_of_the_vacuum_level_on_adsorption_eV": 0.4, "vibrations": {"about": "Harmonic and unscaled. The slab is fixed but for atoms bonded to the adsorbate (unless 6.5 or more times as heavy as their partner), so some modes are partly the slab's. The zero-point change is with all of it fixed. The adsorbed list has only modes with over 12% of their kinetic energy on the adsorbate, so it may lack the Mo–O and Al–Cl stretching against the surface, in which mostly the slab's lighter atom moves. Modes against the surface are rough, and those under 100 cm⁻¹ aren't listed.", "free_per_cm": [1054, 408, 406, 394, 307, 260, 259, 224, 175, 158, 157], "adsorbed_per_cm": [903, 769, 489, 441, 397, 390, 363, 335, 322, 313, 294, 244, 199, 185, 167, 139, 133, 112], "change_of_zero_point_energy_on_adsorption_eV": 0.04}, "other_relaxed_structures": [{"binding": "Its Mo is bonded to 1 O of the surface; 2 of its Cl are each bonded to 1 Al of the surface; its O is bonded to 1 Al of the surface. Within the slab 2 Al–O bonds opened.", "closest_bonds": ["adsorbate Mo (which had bonds to 4 Cl and 1 O) to surface O (which had bonds to 3 Al), 1.80 Å", "adsorbate Cl (which had bonds to 1 Mo) to surface Al (which had bonds to 3 O), 2.19 Å"], "energy_from_the_same_zero_eV": -2.78}, {"binding": "2 of its Cl are each bonded to 1 Al of the surface; its Mo is bonded to 3 O of the surface; its O is bonded to 1 Al of the surface.", "closest_bonds": ["adsorbate Cl (which had bonds to 1 Mo) to surface Al (which had bonds to 3 O), 2.20 Å", "adsorbate Cl (which had bonds to 1 Mo) to surface Al (which had bonds to 3 O), 2.21 Å"], "energy_from_the_same_zero_eV": -2.34}, {"binding": "It is split into Cl3MoO (bonded to the surface's Al and O) and Cl (bonded to the surface's Al). Within the adsorbate 1 Mo–Cl bond opened. Within the slab 2 Al–O bonds opened.", "energy_from_the_same_zero_eV": -2.51}], "structure": {"about": "In Å, from the slab's nearest atom, with z along the outward normal.", "cell_ang": [[12.576, 0.0, 0.0], [-6.288, 10.891, 0.0], [0.0, 0.0, 28.0]], "adsorbate": ["Mo -0.02 0.82 1.59", "O -0.35 2.46 1.18", "Cl 0.54 -1.94 1.99", "Cl -2.16 0.24 2.07", "Cl 2.56 1.28 1.57", "Cl 0.48 0.83 3.82"], "nearest_atoms_of_the_slab": ["O 0.00 0.00 0.00", "Al -0.69 3.13 -0.60", "Al 0.28 -1.87 -0.18", "Al 3.62 1.58 -0.54", "O 0.81 2.51 -1.18", "O -1.97 2.08 -1.05", "O 2.38 0.57 -1.20", "O -2.71 -0.49 -1.00", "O -0.99 4.77 -1.00", "O 1.71 -2.07 -1.07", "O 3.46 3.22 -1.04", "O -1.08 -2.54 -0.98", "Al -4.32 0.06 -0.83", "O 5.21 1.05 -0.99", "Al 1.19 1.18 -2.44", "Al -1.73 0.62 -2.00"]}}, "orbital_levels_from_the_vacuum_eV": {"about": "A thin slab's edges differ from a thick crystal's, and may be those of either face. An empty level within 1.2 eV of the vacuum is left out.", "r²SCAN+rVV10": {"clean_slab_over_the_whole_zone": {"highest_filled": -6.63, "lowest_empty": -1.29}, "free_adsorbate": {"highest_filled": -7.88, "lowest_empty": -6.22}, "with_the_adsorbate_on_the_mesh": {"highest_filled": -6.92, "lowest_empty": -5.86, "shares_of_those_on_the_adsorbate": [0.02, 0.88]}}, "HSE06": {"clean_slab_over_the_whole_zone": {"highest_filled": -7.37}, "free_adsorbate": {"highest_filled": -8.49, "lowest_empty": -6.0}, "with_the_adsorbate_on_the_mesh": {"highest_filled": -7.64, "lowest_empty": -5.62, "shares_of_those_on_the_adsorbate": [0.03, 0.87]}}}, "notes_on_the_results": {"doubts": ["It counts as whole, but has 1 Mo–Cl bond stretched by over 18%, and so has gone part of the way to a reaction."]}, "runs_below": "They are those on the slab with its adsorbate, and any that ran out of memory. The references' had like inputs, and are left out with their warnings. The first steps were stopped after six on purpose, which the DFT code can call a failure.", "run_times": ["relaxations with a learned potential, and not DFT (146 atoms): 32 s on one shared H100.", "search for poses with the learned potential PET-MAD-S 1.6.0 and D3 (146 atoms): 1,710 s on 16 vCPUs (AMD EPYC).", "r²SCAN+rVV10 first steps from several poses in the DFT code, 3 runs (146 atoms): 164 to 386 s each on 8 vCPUs (AMD EPYC).", "r²SCAN+rVV10 relaxation, 4 runs (146 atoms): 73 to 158 s each on 8 vCPUs (AMD EPYC).", "r²SCAN+rVV10 forces at displaced structures, for vibrations, in the DFT code (146 atoms): 2,116 s on 8 vCPUs (AMD EPYC).", "r²SCAN+rVV10 single point, 4 runs (146 atoms): 249 to 472 s each on 8 vCPUs (AMD EPYC, Intel Xeon).", "rev-vdW-DF2 and RPBE single points (146 atoms): 44 s on 8 vCPUs (AMD EPYC).", "HSE06 single point (146 atoms): 20 s on one H200.", "ωB97M-V single point (146 atoms): 21 s on one H200."]}